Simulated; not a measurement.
{"material": "amorphous Si₀.₈Ta₀.₂O₂.₁ on GaN", "family": "amorphous insulators on GaN and silicon carbide", "design": {"channel": "GaN", "host": "Si", "guest": "Ta", "share": 0.2, "nitrogen": 0}, "what": "one periodic stack of amorphous Si₀.₈Ta₀.₂O₂.₁ and GaN(0001), with two interfaces", "formula": "Ga120Ta8H18N120O93Si32", "method": "Quenched from the melt with the learned potential PET-MAD, and partly relaxed in r²SCAN with the channel's inner planes held. The barriers use this stack's line-up, HSE06 edges for the channel, and dielectric-dependent PBE0 edges for the vibrating glass. The channel is two mirrored halves, whose backs are capped with hydrogen and face each other across a gap.", "check_against_measurements": {"summary": "Barriers for holes were compared with 18 photoemission values from three groups, mostly of simple oxides on GaN. A change of insulator within one group's values was 0.63 eV off, against 1.03 eV for predicting no change, but among the metal oxides alone it was hardly better than predicting no change. Barriers for electrons failed the same check (1.6 eV off, no better than no change), and oxynitrides, the interface's own dipole and the other properties are unchecked.", "properties": {"barrier for holes": {"bar": "missed, with an error in a change of 0.63 eV, where 0.5 was allowed and predicting no change gives 1.03", "least_change_taken_as_resolved": "0.65 eV"}}, "failed": {"barrier for electrons": "an error in a change of 1.63 eV, against a bar of 0.50 and 1.60 for predicting no change"}}, "known_limit": "Against 12 measured cases on GaN and SiC, ten of this method's conduction edges were within about 0.8 eV, as often high as low. MgO's was about 3 eV too low, and that of an oxide of Al and Ti 1.5 eV too high. So a change in the barrier for electrons between insulators was no better than predicting none.", "caveats": ["By our own rule, a cell is partly crystallised if its cations' strongest Bragg peak is over half a perfect crystal's. Glassy ones have 0.15 to 0.4 of it, and some lie between.", "The hybrid's gaps of these glasses can miss those of real films by about 2 eV either way. Silica's is 9.9 eV against a measured 8.9 (Afanas'ev and Stesmans, 2000), and MgO's barriers on GaN are 2.3 eV for holes and 0.1 for electrons, against a measured 1.2 and 2.8 (Supardan and colleagues, 2019)."], "against_photoemission": "This very pair wasn't compared. In the check's SiO₂ on GaN, the barrier for holes is within 0.1 eV of the median of 2 series of measurements (whose values span 1.2 eV). This design may miss by another amount.", "quench_ps": 13.8, "partly_crystallised": false, "strongest_bragg_peak_of_the_cations": 0.365, "barriers_ev": {"electrons": 3.057, "holes": 2.029}, "r2scan_gap_at_one_k_point_ev": 0.475, "largest_force_left_ev_angstrom": 0.105, "structure_from_learned_potential": {"lattice_angstrom": [[9.567, 5.524, 0.0], [-9.567, 5.524, 0.0], [0.0, 0.0, 48.785]], "sites_fractional": [["Ga", 0.0005, 0.4964, 0.5779], ["Ga", 0.1777, 0.8501, 0.5796], ["Ga", 0.9999, 0.0055, 0.5764], ["Ga", 0.1752, 0.3372, 0.5761], ["Ga", 0.3354, 0.6688, 0.5742], ["Ga", 0.3393, 0.175, 0.5718], ["Ga", 0.506, 0.5041, 0.5712], ["Ga", 0.6732, 0.8308, 0.5778], ["Ga", 0.5037, 0.0032, 0.5694], ["Ga", 0.6695, 0.3373, 0.5733], ["Ga", 0.8395, 0.6675, 0.5729], ["Ga", 0.827, 0.1606, 0.5759], ["N", 0.1661, 0.6724, 0.5653], ["N", 0.3379, 0.0033, 0.5607], ["N", 0.1669, 0.1682, 0.5619], ["N", 0.3371, 0.5034, 0.5601], ["N", 0.5076, 0.8366, 0.5631], ["N", 0.5075, 0.3408, 0.5596], ["N", 0.6726, 0.6716, 0.5605], ["N", 0.8302, 0.9979, 0.5622], ["N", 0.6688, 0.1686, 0.5602], ["N", 0.8414, 0.5007, 0.5614], ["N", 0.0079, 0.8407, 0.564], ["N", 0.0002, 0.329, 0.5641], ["Ga", 0.1654, 0.6676, 0.5235], ["Ga", 0.3323, 0.9993, 0.521], ["Ga", 0.1655, 0.1669, 0.522], ["Ga", 0.3331, 0.4997, 0.5211], ["Ga", 0.5018, 0.8325, 0.5219], ["Ga", 0.5014, 0.3345, 0.5205], ["Ga", 0.6676, 0.6682, 0.5212], ["Ga", 0.8325, 0.9993, 0.5224], ["Ga", 0.6682, 0.1677, 0.5207], ["Ga", 0.8351, 0.5001, 0.5218], ["Ga", 0.0022, 0.8355, 0.5229], ["Ga", 0.0001, 0.3328, 0.5231], ["N", 0.0, 0.5, 0.5088], ["N", 0.1667, 0.8333, 0.5088], ["N", 0.0, 0.0, 0.5088], ["N", 0.1667, 0.3333, 0.5088], ["N", 0.3333, 0.6667, 0.5088], ["N", 0.3333, 0.1667, 0.5088], ["N", 0.5, 0.5, 0.5088], ["N", 0.6667, 0.8333, 0.5088], ["N", 0.5, 0.0, 0.5088], ["N", 0.6667, 0.3333, 0.5088], ["N", 0.8333, 0.6667, 0.5088], ["N", 0.8333, 0.1667, 0.5088], ["Ga", 0.0, 0.5, 0.4687], ["Ga", 0.1667, 0.8333, 0.4687], ["Ga", 0.0, 0.0, 0.4687], ["Ga", 0.1667, 0.3333, 0.4687], ["Ga", 0.3333, 0.6667, 0.4687], ["Ga", 0.3333, 0.1667, 0.4687], ["Ga", 0.5, 0.5, 0.4687], ["Ga", 0.6667, 0.8333, 0.4687], ["Ga", 0.5, 0.0, 0.4687], ["Ga", 0.6667, 0.3333, 0.4687], ["Ga", 0.8333, 0.6667, 0.4687], ["Ga", 0.8333, 0.1667, 0.4687], ["N", 0.1667, 0.6667, 0.4555], ["N", 0.3333, 1.0, 0.4555], ["N", 0.1667, 0.1667, 0.4555], ["N", 0.3333, 0.5, 0.4555], ["N", 0.5, 0.8333, 0.4555], ["N", 0.5, 0.3333, 0.4555], ["N", 0.6667, 0.6667, 0.4555], ["N", 0.8333, 1.0, 0.4555], ["N", 0.6667, 0.1667, 0.4555], ["N", 0.8333, 0.5, 0.4555], ["N", 0.0, 0.8333, 0.4555], ["N", 1.0, 0.3333, 0.4555], ["Ga", 0.1667, 0.6667, 0.4154], ["Ga", 0.3333, 1.0, 0.4154], ["Ga", 0.1667, 0.1667, 0.4154], ["Ga", 0.3333, 0.5, 0.4154], ["Ga", 0.5, 0.8333, 0.4154], ["Ga", 0.5, 0.3333, 0.4154], ["Ga", 0.6667, 0.6667, 0.4154], ["Ga", 0.8333, 1.0, 0.4154], ["Ga", 0.6667, 0.1667, 0.4154], ["Ga", 0.8333, 0.5, 0.4154], ["Ga", 0.0, 0.8333, 0.4154], ["Ga", 1.0, 0.3333, 0.4154], ["N", 0.0, 0.5, 0.4023], ["N", 0.1667, 0.8333, 0.4023], ["N", 0.0, 0.0, 0.4023], ["N", 0.1667, 0.3333, 0.4023], ["N", 0.3333, 0.6667, 0.4023], ["N", 0.3333, 0.1667, 0.4023], ["N", 0.5, 0.5, 0.4023], ["N", 0.6667, 0.8333, 0.4023], ["N", 0.5, 0.0, 0.4023], ["N", 0.6667, 0.3333, 0.4023], ["N", 0.8333, 0.6667, 0.4023], ["N", 0.8333, 0.1667, 0.4023], ["Ga", 0.0, 0.5, 0.3622], ["Ga", 0.1667, 0.8333, 0.3622], ["Ga", 0.0, 0.0, 0.3622], ["Ga", 0.1667, 0.3333, 0.3622], ["Ga", 0.3333, 0.6667, 0.3622], ["Ga", 0.3333, 0.1667, 0.3622], ["Ga", 0.5, 0.5, 0.3622], ["Ga", 0.6667, 0.8333, 0.3622], ["Ga", 0.5, 0.0, 0.3622], ["Ga", 0.6667, 0.3333, 0.3622], ["Ga", 0.8333, 0.6667, 0.3622], ["Ga", 0.8333, 0.1667, 0.3622], ["N", 0.1667, 0.6667, 0.3491], ["N", 0.3333, 1.0, 0.3491], ["N", 0.1667, 0.1667, 0.3491], ["N", 0.3333, 0.5, 0.3491], ["N", 0.5, 0.8333, 0.3491], ["N", 0.5, 0.3333, 0.3491], ["N", 0.6667, 0.6667, 0.3491], ["N", 0.8333, 1.0, 0.3491], ["N", 0.6667, 0.1667, 0.3491], ["N", 0.8333, 0.5, 0.3491], ["N", 0.0, 0.8333, 0.3491], ["N", 1.0, 0.3333, 0.3491], ["H", 0.3333, 1.0, 0.3282], ["H", 0.1667, 0.1667, 0.3282], ["H", 0.3333, 0.5, 0.3282], ["H", 0.5, 0.8333, 0.3282], ["H", 0.6667, 0.6667, 0.3282], ["H", 0.6667, 0.1667, 0.3282], ["H", 0.8333, 0.5, 0.3282], ["H", 0.0, 0.8333, 0.3282], ["H", 1.0, 0.3333, 0.3282], ["Ga", 0.0029, 0.4992, 0.0063], ["Ga", 0.1684, 0.8338, 0.001], ["Ga", 0.9946, 0.9922, 0.0009], ["Ga", 0.176, 0.3289, 0.9995], ["Ga", 0.3417, 0.6761, 0.9962], ["Ga", 0.3384, 0.1616, 0.9985], ["Ga", 0.5057, 0.5001, 0.9987], ["Ga", 0.6515, 0.8201, 0.0009], ["Ga", 0.5018, 0.9985, 0.0022], ["Ga", 0.666, 0.3319, 0.9992], ["Ga", 0.8345, 0.6656, 0.0], ["Ga", 0.832, 0.1619, 0.9967], ["N", 0.1663, 0.6657, 0.0142], ["N", 0.335, 0.9978, 0.0142], ["N", 0.1656, 0.1575, 0.0125], ["N", 0.3365, 0.5036, 0.0108], ["N", 0.4963, 0.8333, 0.0152], ["N", 0.5003, 0.3313, 0.0135], ["N", 0.6697, 0.6646, 0.0137], ["N", 0.8258, 0.9934, 0.0114], ["N", 0.6738, 0.1688, 0.0131], ["N", 0.8329, 0.4966, 0.0125], ["N", 0.9967, 0.83, 0.0149], ["N", 0.004, 0.3292, 0.0107], ["Ga", 0.1689, 0.6686, 0.0538], ["Ga", 0.3337, 0.0004, 0.0534], ["Ga", 0.1672, 0.1647, 0.0528], ["Ga", 0.3348, 0.502, 0.0519], ["Ga", 0.4989, 0.8331, 0.054], ["Ga", 0.4997, 0.333, 0.0529], ["Ga", 0.667, 0.6662, 0.0533], ["Ga", 0.8317, 0.9988, 0.0525], ["Ga", 0.668, 0.1672, 0.0529], ["Ga", 0.8314, 0.4996, 0.0535], ["Ga", 0.9995, 0.8329, 0.0538], ["Ga", 0.0004, 0.3307, 0.0531], ["N", 0.0, 0.5, 0.0664], ["N", 0.1667, 0.8333, 0.0664], ["N", 0.0, 0.0, 0.0664], ["N", 0.1667, 0.3333, 0.0664], ["N", 0.3333, 0.6667, 0.0664], ["N", 0.3333, 0.1667, 0.0664], ["N", 0.5, 0.5, 0.0664], ["N", 0.6667, 0.8333, 0.0664], ["N", 0.5, 0.0, 0.0664], ["N", 0.6667, 0.3333, 0.0664], ["N", 0.8333, 0.6667, 0.0664], ["N", 0.8333, 0.1667, 0.0664], ["Ga", 0.0, 0.5, 0.1065], ["Ga", 0.1667, 0.8333, 0.1065], ["Ga", 0.0, 0.0, 0.1065], ["Ga", 0.1667, 0.3333, 0.1065], ["Ga", 0.3333, 0.6667, 0.1065], ["Ga", 0.3333, 0.1667, 0.1065], ["Ga", 0.5, 0.5, 0.1065], ["Ga", 0.6667, 0.8333, 0.1065], ["Ga", 0.5, 0.0, 0.1065], ["Ga", 0.6667, 0.3333, 0.1065], ["Ga", 0.8333, 0.6667, 0.1065], ["Ga", 0.8333, 0.1667, 0.1065], ["N", 0.1667, 0.6667, 0.1196], ["N", 0.3333, 1.0, 0.1196], ["N", 0.1667, 0.1667, 0.1196], ["N", 0.3333, 0.5, 0.1196], ["N", 0.5, 0.8333, 0.1196], ["N", 0.5, 0.3333, 0.1196], ["N", 0.6667, 0.6667, 0.1196], ["N", 0.8333, 1.0, 0.1196], ["N", 0.6667, 0.1667, 0.1196], ["N", 0.8333, 0.5, 0.1196], ["N", 0.0, 0.8333, 0.1196], ["N", 1.0, 0.3333, 0.1196], ["Ga", 0.1667, 0.6667, 0.1597], ["Ga", 0.3333, 1.0, 0.1597], ["Ga", 0.1667, 0.1667, 0.1597], ["Ga", 0.3333, 0.5, 0.1597], ["Ga", 0.5, 0.8333, 0.1597], ["Ga", 0.5, 0.3333, 0.1597], ["Ga", 0.6667, 0.6667, 0.1597], ["Ga", 0.8333, 1.0, 0.1597], ["Ga", 0.6667, 0.1667, 0.1597], ["Ga", 0.8333, 0.5, 0.1597], ["Ga", 0.0, 0.8333, 0.1597], ["Ga", 1.0, 0.3333, 0.1597], ["N", 0.0, 0.5, 0.1728], ["N", 0.1667, 0.8333, 0.1728], ["N", 0.0, 0.0, 0.1728], ["N", 0.1667, 0.3333, 0.1728], ["N", 0.3333, 0.6667, 0.1728], ["N", 0.3333, 0.1667, 0.1728], ["N", 0.5, 0.5, 0.1728], ["N", 0.6667, 0.8333, 0.1728], ["N", 0.5, 0.0, 0.1728], ["N", 0.6667, 0.3333, 0.1728], ["N", 0.8333, 0.6667, 0.1728], ["N", 0.8333, 0.1667, 0.1728], ["Ga", 0.0, 0.5, 0.2129], ["Ga", 0.1667, 0.8333, 0.2129], ["Ga", 0.0, 0.0, 0.2129], ["Ga", 0.1667, 0.3333, 0.2129], ["Ga", 0.3333, 0.6667, 0.2129], ["Ga", 0.3333, 0.1667, 0.2129], ["Ga", 0.5, 0.5, 0.2129], ["Ga", 0.6667, 0.8333, 0.2129], ["Ga", 0.5, 0.0, 0.2129], ["Ga", 0.6667, 0.3333, 0.2129], ["Ga", 0.8333, 0.6667, 0.2129], ["Ga", 0.8333, 0.1667, 0.2129], ["N", 0.1667, 0.6667, 0.2261], ["N", 0.3333, 1.0, 0.2261], ["N", 0.1667, 0.1667, 0.2261], ["N", 0.3333, 0.5, 0.2261], ["N", 0.5, 0.8333, 0.2261], ["N", 0.5, 0.3333, 0.2261], ["N", 0.6667, 0.6667, 0.2261], ["N", 0.8333, 1.0, 0.2261], ["N", 0.6667, 0.1667, 0.2261], ["N", 0.8333, 0.5, 0.2261], ["N", 0.0, 0.8333, 0.2261], ["N", 1.0, 0.3333, 0.2261], ["H", 0.3333, 1.0, 0.247], ["H", 0.1667, 0.1667, 0.247], ["H", 0.3333, 0.5, 0.247], ["H", 0.5, 0.8333, 0.247], ["H", 0.6667, 0.6667, 0.247], ["H", 0.6667, 0.1667, 0.247], ["H", 0.8333, 0.5, 0.247], ["H", 0.0, 0.8333, 0.247], ["H", 1.0, 0.3333, 0.247], ["O", 0.1398, 0.9053, 0.827], ["O", 0.7039, 0.4613, 0.7009], ["O", 0.4539, 0.3062, 0.7985], ["O", 0.692, 0.231, 0.7221], ["O", 0.89, 0.6454, 0.8292], ["O", 0.6703, 0.9371, 0.6615], ["Ta", 0.9523, 0.3924, 0.6512], ["O", 0.2703, 0.7205, 0.9658], ["O", 0.5756, 0.4891, 0.9656], ["O", 0.6939, 0.5985, 0.6557], ["Si", 0.5233, 0.9772, 0.8423], ["O", 0.6978, 0.0655, 0.7637], ["O", 0.3393, 0.9914, 0.7854], ["O", 0.7512, 0.2548, 0.6545], ["Si", 0.0891, 0.4665, 0.91], ["Ta", 0.7468, 0.3483, 0.9191], ["Si", 0.5202, 0.6582, 0.7823], ["O", 0.1202, 0.6858, 0.8577], ["Si", 0.5571, 0.7593, 0.9384], ["O", 0.2385, 0.38, 0.6114], ["O", 0.8815, 0.6851, 0.9632], ["O", 0.5221, 0.0109, 0.9649], ["Si", 0.6088, 0.3162, 0.717], ["O", 0.2261, 0.9258, 0.6149], ["O", 0.0588, 0.4444, 0.8773], ["Si", 0.6245, 0.0741, 0.7355], ["O", 0.67, 0.7981, 0.7788], ["Si", 0.1321, 0.5498, 0.8522], ["O", 0.6831, 0.2946, 0.9616], ["O", 0.424, 0.7465, 0.9226], ["O", 0.72, 0.4772, 0.7893], ["O", 0.6868, 0.9144, 0.9381], ["Si", 0.7446, 0.2605, 0.8529], ["O", 0.1342, 0.5487, 0.7715], ["O", 0.3946, 0.5442, 0.6533], ["O", 0.1645, 0.148, 0.7976], ["O", 0.9329, 0.3836, 0.9245], ["O", 0.13, 0.4733, 0.6719], ["O", 0.4697, 0.2308, 0.6987], ["O", 0.2963, 0.8956, 0.9233], ["O", 0.2331, 0.3003, 0.9652], ["Si", 0.1147, 0.0461, 0.7285], ["Ta", 0.7344, 0.9712, 0.7943], ["O", 0.3651, 0.6608, 0.6102], ["O", 0.5823, 0.1428, 0.8475], ["Si", 0.3644, 0.5299, 0.8299], ["O", 0.4457, 0.7211, 0.6906], ["O", 0.7033, 0.8018, 0.6163], ["Si", 0.7953, 0.5715, 0.6772], ["Si", 0.1174, 0.4428, 0.7956], ["O", 0.3563, 0.8979, 0.8434], ["O", 0.064, 0.4776, 0.8233], ["O", 0.9537, 0.9355, 0.7222], ["O", 0.8007, 0.363, 0.827], ["Si", 0.7743, 0.4964, 0.8218], ["Ta", 0.2666, 0.0687, 0.81], ["O", 0.7533, 0.3432, 0.8813], ["O", 0.256, 0.7804, 0.7455], ["O", 0.3748, 0.2021, 0.6074], ["O", 0.3833, 0.4109, 0.8447], ["O", 0.1886, 0.0982, 0.6997], ["Si", 0.9995, 0.8351, 0.9525], ["Si", 0.3124, 0.9416, 0.7531], ["Si", 0.4668, 0.3374, 0.8327], ["Si", 0.773, 0.0133, 0.8627], ["Si", 0.1971, 0.8491, 0.8525], ["O", 0.8046, 0.6311, 0.609], ["O", 0.523, 0.5361, 0.6108], ["Si", 0.3463, 0.0764, 0.6274], ["O", 0.441, 0.3961, 0.9183], ["O", 0.6256, 0.4337, 0.8404], ["O", 0.0335, 0.8548, 0.9202], ["O", 0.8749, 0.1587, 0.9593], ["O", 0.9136, 0.0242, 0.7795], ["Si", 0.1982, 0.9532, 0.9106], ["O", 0.3225, 0.3577, 0.6898], ["O", 0.9155, 0.9446, 0.6675], ["O", 0.0255, 0.2859, 0.7842], ["O", 0.899, 0.5226, 0.664], ["O", 0.1467, 0.8992, 0.9681], ["Si", 0.0585, 0.1638, 0.7764], ["Si", 0.529, 0.1478, 0.9524], ["Si", 0.2877, 0.7513, 0.9333], ["O", 0.994, 0.4527, 0.6158], ["O", 0.6832, 0.3133, 0.6091], ["O", 0.318, 0.1336, 0.6561], ["Si", 0.8685, 0.8497, 0.6955], ["O", 0.2035, 0.4229, 0.9179], ["Ta", 0.2491, 0.2803, 0.9284], ["O", 0.8304, 0.9978, 0.8921], ["O", 0.1245, 0.1755, 0.7463], ["O", 0.6114, 0.6638, 0.9239], ["O", 0.366, 0.173, 0.8409], ["Si", 0.264, 0.6405, 0.7512], ["O", 0.2531, 0.5479, 0.7246], ["O", 0.6004, 0.9286, 0.8643], ["O", 0.1919, 0.9765, 0.7448], ["O", 0.5723, 0.9607, 0.8118], ["O", 0.8962, 0.7211, 0.6913], ["O", 0.0562, 0.1622, 0.9178], ["O", 0.7139, 0.4958, 0.9214], ["O", 0.9656, 0.0356, 0.6118], ["Ta", 0.8496, 0.0237, 0.6412], ["O", 0.4084, 0.1749, 0.9635], ["Si", 0.6049, 0.8535, 0.6903], ["O", 0.5249, 0.5295, 0.7684], ["Si", 0.6611, 0.1831, 0.6272], ["O", 0.5582, 0.3376, 0.747], ["O", 0.4941, 0.0677, 0.6292], ["Si", 0.3291, 0.2119, 0.6848], ["O", 0.7426, 0.1026, 0.6121], ["O", 0.9525, 0.2113, 0.6513], ["O", 0.9452, 0.9509, 0.9599], ["O", 0.5068, 0.6469, 0.8156], ["O", 0.2571, 0.115, 0.9177], ["Si", 0.6864, 0.647, 0.6245], ["Si", 0.5699, 0.4143, 0.7754], ["O", 0.6242, 0.9684, 0.713], ["Ta", 0.8798, 0.042, 0.9323], ["O", 0.8042, 0.9735, 0.8316], ["Si", 0.5833, 0.5123, 0.9332], ["O", 0.5266, 0.7183, 0.971], ["O", 0.5754, 0.1721, 0.9198], ["O", 0.1928, 0.9359, 0.878], ["O", 0.4104, 0.6893, 0.7669], ["O", 0.704, 0.7909, 0.7002], ["O", 0.8307, 0.1809, 0.8584], ["O", 0.2967, 0.5929, 0.8504], ["Si", 0.3674, 0.5257, 0.6215], ["O", 0.4619, 0.0332, 0.7393], ["Ta", 0.3044, 0.5222, 0.6877], ["O", 0.2667, 0.4564, 0.8031], ["O", 0.1506, 0.6288, 0.9178]]}, "structure_after_r2scan": {"lattice_angstrom": [[9.567, 5.524, 0.0], [-9.567, 5.524, 0.0], [0.0, 0.0, 48.785]], "sites_fractional": [["Ga", 0.9987, 0.4956, 0.5779], ["Ga", 0.1754, 0.8493, 0.5797], ["Ga", 0.9979, 0.0054, 0.5769], ["Ga", 0.173, 0.3363, 0.5763], ["Ga", 0.3338, 0.6684, 0.5745], ["Ga", 0.3377, 0.1741, 0.5724], ["Ga", 0.5036, 0.5034, 0.5716], ["Ga", 0.6715, 0.8304, 0.5776], ["Ga", 0.5033, 0.0032, 0.57], ["Ga", 0.6681, 0.3369, 0.5734], ["Ga", 0.8371, 0.6667, 0.5733], ["Ga", 0.8248, 0.1602, 0.5762], ["N", 0.1646, 0.6718, 0.5652], ["N", 0.3372, 0.0031, 0.561], ["N", 0.1653, 0.1676, 0.5621], ["N", 0.3355, 0.503, 0.5602], ["N", 0.5057, 0.8358, 0.5631], ["N", 0.5055, 0.3401, 0.56], ["N", 0.6704, 0.6706, 0.5606], ["N", 0.8285, 0.998, 0.5622], ["N", 0.6678, 0.1687, 0.5602], ["N", 0.8397, 0.5004, 0.5615], ["N", 0.0055, 0.8402, 0.5641], ["N", 0.9987, 0.3286, 0.5642], ["Ga", 0.1651, 0.6675, 0.5235], ["Ga", 0.3324, 0.9995, 0.5213], ["Ga", 0.1653, 0.1669, 0.5222], ["Ga", 0.3329, 0.4996, 0.5212], ["Ga", 0.5016, 0.8326, 0.522], ["Ga", 0.5011, 0.3344, 0.5208], ["Ga", 0.6674, 0.668, 0.5213], ["Ga", 0.8323, 0.9994, 0.5225], ["Ga", 0.668, 0.1676, 0.5208], ["Ga", 0.835, 0.5001, 0.5219], ["Ga", 0.0019, 0.8354, 0.5231], ["Ga", 0.9998, 0.3326, 0.5232], ["N", 0.0, 0.5, 0.5088], ["N", 0.1667, 0.8333, 0.5088], ["N", 0.0, 0.0, 0.5088], ["N", 0.1667, 0.3333, 0.5088], ["N", 0.3333, 0.6667, 0.5088], ["N", 0.3333, 0.1667, 0.5088], ["N", 0.5, 0.5, 0.5088], ["N", 0.6667, 0.8333, 0.5088], ["N", 0.5, 0.0, 0.5088], ["N", 0.6667, 0.3333, 0.5088], ["N", 0.8333, 0.6667, 0.5088], ["N", 0.8333, 0.1667, 0.5088], ["Ga", 0.0, 0.5, 0.4687], ["Ga", 0.1667, 0.8333, 0.4687], ["Ga", 0.0, 0.0, 0.4687], ["Ga", 0.1667, 0.3333, 0.4687], ["Ga", 0.3333, 0.6667, 0.4687], ["Ga", 0.3333, 0.1667, 0.4687], ["Ga", 0.5, 0.5, 0.4687], ["Ga", 0.6667, 0.8333, 0.4687], ["Ga", 0.5, 0.0, 0.4687], ["Ga", 0.6667, 0.3333, 0.4687], ["Ga", 0.8333, 0.6667, 0.4687], ["Ga", 0.8333, 0.1667, 0.4687], ["N", 0.1667, 0.6667, 0.4555], ["N", 0.3333, 1.0, 0.4555], ["N", 0.1667, 0.1667, 0.4555], ["N", 0.3333, 0.5, 0.4555], ["N", 0.5, 0.8333, 0.4555], ["N", 0.5, 0.3333, 0.4555], ["N", 0.6667, 0.6667, 0.4555], ["N", 0.8333, 1.0, 0.4555], ["N", 0.6667, 0.1667, 0.4555], ["N", 0.8333, 0.5, 0.4555], ["N", 0.0, 0.8333, 0.4555], ["N", 1.0, 0.3333, 0.4555], ["Ga", 0.1667, 0.6667, 0.4154], ["Ga", 0.3333, 1.0, 0.4154], ["Ga", 0.1667, 0.1667, 0.4154], ["Ga", 0.3333, 0.5, 0.4154], ["Ga", 0.5, 0.8333, 0.4154], ["Ga", 0.5, 0.3333, 0.4154], ["Ga", 0.6667, 0.6667, 0.4154], ["Ga", 0.8333, 1.0, 0.4154], ["Ga", 0.6667, 0.1667, 0.4154], ["Ga", 0.8333, 0.5, 0.4154], ["Ga", 0.0, 0.8333, 0.4154], ["Ga", 1.0, 0.3333, 0.4154], ["N", 0.0, 0.5, 0.4023], ["N", 0.1667, 0.8333, 0.4023], ["N", 0.0, 0.0, 0.4023], ["N", 0.1667, 0.3333, 0.4023], ["N", 0.3333, 0.6667, 0.4023], ["N", 0.3333, 0.1667, 0.4023], ["N", 0.5, 0.5, 0.4023], ["N", 0.6667, 0.8333, 0.4023], ["N", 0.5, 0.0, 0.4023], ["N", 0.6667, 0.3333, 0.4023], ["N", 0.8333, 0.6667, 0.4023], ["N", 0.8333, 0.1667, 0.4023], ["Ga", 0.0, 0.5, 0.3622], ["Ga", 0.1667, 0.8333, 0.3622], ["Ga", 0.0, 0.0, 0.3622], ["Ga", 0.1667, 0.3333, 0.3622], ["Ga", 0.3333, 0.6667, 0.3622], ["Ga", 0.3333, 0.1667, 0.3622], ["Ga", 0.5, 0.5, 0.3622], ["Ga", 0.6667, 0.8333, 0.3622], ["Ga", 0.5, 0.0, 0.3622], ["Ga", 0.6667, 0.3333, 0.3622], ["Ga", 0.8333, 0.6667, 0.3622], ["Ga", 0.8333, 0.1667, 0.3622], ["N", 0.1667, 0.6667, 0.3491], ["N", 0.3333, 1.0, 0.3491], ["N", 0.1667, 0.1667, 0.3491], ["N", 0.3333, 0.5, 0.3491], ["N", 0.5, 0.8333, 0.3491], ["N", 0.5, 0.3333, 0.3491], ["N", 0.6667, 0.6667, 0.3491], ["N", 0.8333, 1.0, 0.3491], ["N", 0.6667, 0.1667, 0.3491], ["N", 0.8333, 0.5, 0.3491], ["N", 0.0, 0.8333, 0.3491], ["N", 1.0, 0.3333, 0.3491], ["H", 0.3333, 1.0, 0.3282], ["H", 0.1667, 0.1667, 0.3282], ["H", 0.3333, 0.5, 0.3282], ["H", 0.5, 0.8333, 0.3282], ["H", 0.6667, 0.6667, 0.3282], ["H", 0.6667, 0.1667, 0.3282], ["H", 0.8333, 0.5, 0.3282], ["H", 0.0, 0.8333, 0.3282], ["H", 1.0, 0.3333, 0.3282], ["Ga", 0.0014, 0.4989, 0.0062], ["Ga", 0.1686, 0.8323, 0.0001], ["Ga", 0.9955, 0.9931, 0.0006], ["Ga", 0.1734, 0.3291, 0.9997], ["Ga", 0.3406, 0.6776, 0.9962], ["Ga", 0.3368, 0.1617, 0.9988], ["Ga", 0.502, 0.4995, 0.9985], ["Ga", 0.6492, 0.8199, 0.0005], ["Ga", 0.5008, 0.9997, 0.0019], ["Ga", 0.6646, 0.3324, 0.9994], ["Ga", 0.8335, 0.6674, 0.0002], ["Ga", 0.83, 0.1621, 0.9968], ["N", 0.1649, 0.6647, 0.0144], ["N", 0.3333, 0.9971, 0.0141], ["N", 0.1655, 0.1586, 0.0126], ["N", 0.334, 0.5032, 0.0111], ["N", 0.4963, 0.8351, 0.0152], ["N", 0.4995, 0.332, 0.0135], ["N", 0.667, 0.6644, 0.0134], ["N", 0.8253, 0.9935, 0.0111], ["N", 0.6726, 0.1698, 0.0132], ["N", 0.8319, 0.4979, 0.0124], ["N", 0.9963, 0.8305, 0.0149], ["N", 0.0016, 0.3285, 0.0111], ["Ga", 0.1687, 0.6687, 0.0538], ["Ga", 0.3332, 0.0, 0.0533], ["Ga", 0.1672, 0.1647, 0.0528], ["Ga", 0.3344, 0.5019, 0.0519], ["Ga", 0.4989, 0.8334, 0.0539], ["Ga", 0.4995, 0.3331, 0.0528], ["Ga", 0.6667, 0.6663, 0.0531], ["Ga", 0.8315, 0.9987, 0.0522], ["Ga", 0.6677, 0.1671, 0.0529], ["Ga", 0.8313, 0.4999, 0.0535], ["Ga", 0.9998, 0.8332, 0.0536], ["Ga", 0.0001, 0.3306, 0.0531], ["N", 0.0, 0.5, 0.0664], ["N", 0.1667, 0.8333, 0.0664], ["N", 0.0, 0.0, 0.0664], ["N", 0.1667, 0.3333, 0.0664], ["N", 0.3333, 0.6667, 0.0664], ["N", 0.3333, 0.1667, 0.0664], ["N", 0.5, 0.5, 0.0664], ["N", 0.6667, 0.8333, 0.0664], ["N", 0.5, 0.0, 0.0664], ["N", 0.6667, 0.3333, 0.0664], ["N", 0.8333, 0.6667, 0.0664], ["N", 0.8333, 0.1667, 0.0664], ["Ga", 0.0, 0.5, 0.1065], ["Ga", 0.1667, 0.8333, 0.1065], ["Ga", 0.0, 0.0, 0.1065], ["Ga", 0.1667, 0.3333, 0.1065], ["Ga", 0.3333, 0.6667, 0.1065], ["Ga", 0.3333, 0.1667, 0.1065], ["Ga", 0.5, 0.5, 0.1065], ["Ga", 0.6667, 0.8333, 0.1065], ["Ga", 0.5, 0.0, 0.1065], ["Ga", 0.6667, 0.3333, 0.1065], ["Ga", 0.8333, 0.6667, 0.1065], ["Ga", 0.8333, 0.1667, 0.1065], ["N", 0.1667, 0.6667, 0.1196], ["N", 0.3333, 1.0, 0.1196], ["N", 0.1667, 0.1667, 0.1196], ["N", 0.3333, 0.5, 0.1196], ["N", 0.5, 0.8333, 0.1196], ["N", 0.5, 0.3333, 0.1196], ["N", 0.6667, 0.6667, 0.1196], ["N", 0.8333, 1.0, 0.1196], ["N", 0.6667, 0.1667, 0.1196], ["N", 0.8333, 0.5, 0.1196], ["N", 0.0, 0.8333, 0.1196], ["N", 1.0, 0.3333, 0.1196], ["Ga", 0.1667, 0.6667, 0.1597], ["Ga", 0.3333, 1.0, 0.1597], ["Ga", 0.1667, 0.1667, 0.1597], ["Ga", 0.3333, 0.5, 0.1597], ["Ga", 0.5, 0.8333, 0.1597], ["Ga", 0.5, 0.3333, 0.1597], ["Ga", 0.6667, 0.6667, 0.1597], ["Ga", 0.8333, 1.0, 0.1597], ["Ga", 0.6667, 0.1667, 0.1597], ["Ga", 0.8333, 0.5, 0.1597], ["Ga", 0.0, 0.8333, 0.1597], ["Ga", 1.0, 0.3333, 0.1597], ["N", 0.0, 0.5, 0.1728], ["N", 0.1667, 0.8333, 0.1728], ["N", 0.0, 0.0, 0.1728], ["N", 0.1667, 0.3333, 0.1728], ["N", 0.3333, 0.6667, 0.1728], ["N", 0.3333, 0.1667, 0.1728], ["N", 0.5, 0.5, 0.1728], ["N", 0.6667, 0.8333, 0.1728], ["N", 0.5, 0.0, 0.1728], ["N", 0.6667, 0.3333, 0.1728], ["N", 0.8333, 0.6667, 0.1728], ["N", 0.8333, 0.1667, 0.1728], ["Ga", 0.0, 0.5, 0.2129], ["Ga", 0.1667, 0.8333, 0.2129], ["Ga", 0.0, 0.0, 0.2129], ["Ga", 0.1667, 0.3333, 0.2129], ["Ga", 0.3333, 0.6667, 0.2129], ["Ga", 0.3333, 0.1667, 0.2129], ["Ga", 0.5, 0.5, 0.2129], ["Ga", 0.6667, 0.8333, 0.2129], ["Ga", 0.5, 0.0, 0.2129], ["Ga", 0.6667, 0.3333, 0.2129], ["Ga", 0.8333, 0.6667, 0.2129], ["Ga", 0.8333, 0.1667, 0.2129], ["N", 0.1667, 0.6667, 0.2261], ["N", 0.3333, 1.0, 0.2261], ["N", 0.1667, 0.1667, 0.2261], ["N", 0.3333, 0.5, 0.2261], ["N", 0.5, 0.8333, 0.2261], ["N", 0.5, 0.3333, 0.2261], ["N", 0.6667, 0.6667, 0.2261], ["N", 0.8333, 1.0, 0.2261], ["N", 0.6667, 0.1667, 0.2261], ["N", 0.8333, 0.5, 0.2261], ["N", 0.0, 0.8333, 0.2261], ["N", 1.0, 0.3333, 0.2261], ["H", 0.3333, 1.0, 0.247], ["H", 0.1667, 0.1667, 0.247], ["H", 0.3333, 0.5, 0.247], ["H", 0.5, 0.8333, 0.247], ["H", 0.6667, 0.6667, 0.247], ["H", 0.6667, 0.1667, 0.247], ["H", 0.8333, 0.5, 0.247], ["H", 0.0, 0.8333, 0.247], ["H", 1.0, 0.3333, 0.247], ["O", 0.1235, 0.9104, 0.8282], ["O", 0.6921, 0.4594, 0.701], ["O", 0.4416, 0.3051, 0.7988], ["O", 0.6769, 0.2281, 0.7223], ["O", 0.8809, 0.6447, 0.8295], ["O", 0.6609, 0.9358, 0.661], ["Ta", 0.9435, 0.3923, 0.6512], ["O", 0.2684, 0.7355, 0.967], ["O", 0.5558, 0.4846, 0.9643], ["O", 0.6865, 0.5983, 0.6559], ["Si", 0.51, 0.9805, 0.8418], ["O", 0.6847, 0.0629, 0.7632], ["O", 0.3235, 0.987, 0.786], ["O", 0.7417, 0.2532, 0.6549], ["Si", 0.0805, 0.4796, 0.9111], ["Ta", 0.7374, 0.3538, 0.9189], ["Si", 0.5056, 0.6569, 0.7825], ["O", 0.1131, 0.6915, 0.8584], ["Si", 0.5475, 0.7603, 0.9391], ["O", 0.2331, 0.3793, 0.6117], ["O", 0.8684, 0.691, 0.963], ["O", 0.5231, 0.015, 0.9648], ["Si", 0.5957, 0.3148, 0.7173], ["O", 0.2196, 0.9239, 0.615], ["O", 0.0507, 0.4528, 0.8785], ["Si", 0.609, 0.0705, 0.7353], ["O", 0.655, 0.7967, 0.7784], ["Si", 0.1225, 0.5545, 0.8527], ["O", 0.6765, 0.2985, 0.9616], ["O", 0.4202, 0.761, 0.9236], ["O", 0.7063, 0.4772, 0.7896], ["O", 0.6853, 0.9098, 0.9412], ["Si", 0.7343, 0.2615, 0.8527], ["O", 0.1183, 0.5405, 0.7714], ["O", 0.3892, 0.5417, 0.6538], ["O", 0.1533, 0.1488, 0.7978], ["O", 0.9255, 0.398, 0.9258], ["O", 0.1212, 0.4738, 0.6716], ["O", 0.4563, 0.2294, 0.6991], ["O", 0.2932, 0.909, 0.9243], ["O", 0.2181, 0.298, 0.9648], ["Si", 0.1005, 0.0454, 0.729], ["Ta", 0.7199, 0.9693, 0.7942], ["O", 0.359, 0.6593, 0.6106], ["O", 0.5713, 0.1456, 0.8476], ["Si", 0.3523, 0.5301, 0.8304], ["O", 0.434, 0.7211, 0.69], ["O", 0.6982, 0.8015, 0.6164], ["Si", 0.7857, 0.5702, 0.6776], ["Si", 0.1033, 0.4403, 0.7964], ["O", 0.3427, 0.9045, 0.8419], ["O", 0.053, 0.4802, 0.824], ["O", 0.9396, 0.9347, 0.7226], ["O", 0.7893, 0.3625, 0.8268], ["Si", 0.7646, 0.4982, 0.8219], ["Ta", 0.2543, 0.069, 0.8105], ["O", 0.7464, 0.345, 0.8812], ["O", 0.2372, 0.776, 0.7464], ["O", 0.366, 0.2003, 0.6081], ["O", 0.3733, 0.4121, 0.8451], ["O", 0.1759, 0.0962, 0.7003], ["Si", 0.9913, 0.8383, 0.9522], ["Si", 0.2967, 0.9383, 0.7537], ["Si", 0.4556, 0.3372, 0.833], ["Si", 0.7556, 0.01, 0.8628], ["Si", 0.185, 0.8535, 0.8527], ["O", 0.7986, 0.6302, 0.6092], ["O", 0.5177, 0.5359, 0.611], ["Si", 0.3377, 0.0741, 0.6281], ["O", 0.4237, 0.3956, 0.9167], ["O", 0.6146, 0.4327, 0.8404], ["O", 0.0253, 0.8544, 0.92], ["O", 0.8668, 0.1633, 0.959], ["O", 0.9001, 0.02, 0.7802], ["Si", 0.1899, 0.9583, 0.911], ["O", 0.3087, 0.3545, 0.69], ["O", 0.9052, 0.9424, 0.6678], ["O", 0.0096, 0.2811, 0.7861], ["O", 0.8891, 0.5218, 0.6641], ["O", 0.1369, 0.898, 0.9681], ["Si", 0.0437, 0.161, 0.7771], ["Si", 0.5248, 0.1498, 0.9523], ["Si", 0.2836, 0.7645, 0.9343], ["O", 0.9855, 0.4502, 0.6156], ["O", 0.6736, 0.3108, 0.6093], ["O", 0.3057, 0.1287, 0.6566], ["Si", 0.856, 0.8476, 0.6959], ["O", 0.1917, 0.4338, 0.9202], ["Ta", 0.2331, 0.2851, 0.9278], ["O", 0.8103, 0.9938, 0.8926], ["O", 0.1074, 0.1741, 0.7467], ["O", 0.5921, 0.6613, 0.923], ["O", 0.3534, 0.1734, 0.8414], ["Si", 0.2482, 0.6372, 0.7514], ["O", 0.2421, 0.5482, 0.7245], ["O", 0.5828, 0.9293, 0.8643], ["O", 0.1784, 0.9771, 0.7455], ["O", 0.5592, 0.9622, 0.8115], ["O", 0.8844, 0.7191, 0.6921], ["O", 0.042, 0.1711, 0.9156], ["O", 0.6973, 0.4964, 0.9204], ["O", 0.9586, 0.0339, 0.612], ["Ta", 0.8416, 0.0225, 0.6413], ["O", 0.4011, 0.1713, 0.9636], ["Si", 0.5932, 0.8527, 0.6899], ["O", 0.5089, 0.5271, 0.7688], ["Si", 0.6534, 0.1818, 0.6276], ["O", 0.5459, 0.3376, 0.7471], ["O", 0.4864, 0.0667, 0.6297], ["Si", 0.3157, 0.209, 0.6852], ["O", 0.7352, 0.1017, 0.6122], ["O", 0.9428, 0.21, 0.6516], ["O", 0.9468, 0.9615, 0.9593], ["O", 0.4935, 0.6471, 0.8158], ["O", 0.239, 0.1168, 0.9189], ["Si", 0.6808, 0.6467, 0.6247], ["Si", 0.5571, 0.4139, 0.7756], ["O", 0.6102, 0.9672, 0.7123], ["Ta", 0.8718, 0.0464, 0.9321], ["O", 0.7857, 0.9672, 0.832], ["Si", 0.5651, 0.51, 0.9321], ["O", 0.513, 0.713, 0.9714], ["O", 0.5691, 0.175, 0.9198], ["O", 0.1889, 0.942, 0.8785], ["O", 0.3938, 0.6865, 0.7674], ["O", 0.6915, 0.7898, 0.7002], ["O", 0.8172, 0.1785, 0.8583], ["O", 0.2863, 0.5948, 0.8509], ["Si", 0.3619, 0.5245, 0.622], ["O", 0.4462, 0.0273, 0.7397], ["Ta", 0.2944, 0.5214, 0.6878], ["O", 0.2528, 0.455, 0.8039], ["O", 0.1457, 0.6425, 0.9189]]}, "definitions": "The barrier for holes is the channel's valence edge less the insulator's, and that for electrons is the insulator's conduction edge less the channel's. By our own rule, the glass's valence edge passes over one filled level for every 20 anions, which in oxides usually puts it 0.2 to 0.7 eV under the highest, and with nitrogen can put it further. Its conduction edge passes over up to as many empty levels that are spread over fewer than ten atoms.", "run_times": ["r²SCAN and HSE06 on the channel's crystal (4 atoms): 11 s on 16 vCPUs (Intel Xeon).", "melt, quench and vibrations of the glass with PET-MAD, 6 runs (124 atoms): 1,035 to 2,204 s each on 4 vCPUs (AMD EPYC, Intel Xeon).", "r²SCAN relaxation of the glass in the DFT code, 6 runs (124 atoms): 179 to 843 s each on 16 vCPUs (AMD EPYC).", "levels of the glass in the DFT code, once with HSE06 and twice with dielectric-dependent PBE0, 6 runs (124 atoms): 319 to 1,192 s each on 16 vCPUs (AMD EPYC, Intel Xeon).", "melt and quench of the insulator on the channel with PET-MAD, 10 runs (301 atoms): 680 to 3,142 s each on 16 vCPUs (AMD EPYC, Intel Xeon).", "r²SCAN relaxation of the stack in the DFT code, 10 runs (391 atoms): 357 to 990 s each on 16 vCPUs (AMD EPYC, Intel Xeon)."]}